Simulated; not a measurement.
{"formula": "BaTa(PO4)2", "space_group": "C2/m", "property": "orbital make-up of the electronic states", "method": {"name": "r²SCAN, with Löwdin's projections of the states", "program": "our DFT code", "known_error": "In our tests on 61 crystals, our DFT code and VASP agreed within 0.05 eV on a centre and 1 point on a share nine times in ten, but another choice of orbitals often changes a share by 10 to 60% of itself, and typically moves a centre by 0.1 eV, or by 0.3 for an early metal's d and 0.7 for a metal's p."}, "notes": ["Our DFT code projects the states on free atoms' orbitals, made orthogonal by Löwdin's method, and our own script averages over energy, so counts and shares are approximate.", "A shell's centre is the mean energy of the middle 80% of its filled states, over all its element's atoms, and its marks are the means around their 10% and 90% points. Its count includes its share of the bonds, so a formally empty shell has one too.", "Energies are from the valence-band top, and states are counted down to −12 eV, or −17 for Ba 5p. A shell may have gaps between its marks, so its centre is a mean and needn't be a level. Weight in a distant band can pull a mark far out, and the centre too.", "The shares of the highest filled and the lowest empty state are means over any states that are degenerate with them. Those within 0.3 eV can differ, since a flatter band nearby can outweigh that state.", "The rest of the states lies in shells that aren't named, such as most elements' outer s, or in no orbital, as between the atoms. Most metals' empty p shells aren't projected on, so their neighbours' counts and shares take in part of that weight.", "The empty d shell of Ba is projected on for the shares, and not for the counts.", "The d shell of Ba is wide enough to take in part of the neighbours' states, so its weight in the filled states can be too high.", "These states are calculated without spin–orbit coupling, which would split Ba 5p and Ta 5d.", "The remaining notes are on the crystal's structure and ground state.", "The magnetic orders were compared without spin–orbit coupling, which is strong on Ta, and can change which is lowest.", "r²SCAN can choose the wrong magnetic order, or give one to a crystal that really has none."], "caution": "Some of these results are doubtful; see the notes after them.", "values": {"filled_shells": {"Ba 5p": {"electrons_per_atom": 6.0, "centre_eV": -13.92, "lower_mark_eV": -14.0, "upper_mark_eV": -13.0}, "Ta 5d": {"electrons_per_atom": 2.5, "centre_eV": -5.29, "lower_mark_eV": -10.1, "upper_mark_eV": 0.0}, "P 3p": {"electrons_per_atom": 1.0, "centre_eV": -8.7, "lower_mark_eV": -10.2, "upper_mark_eV": -6.0}, "O 2p": {"electrons_per_atom": 4.9, "centre_eV": -6.4, "lower_mark_eV": -9.6, "upper_mark_eV": -4.4}}, "shares_within_0.3_eV_of_the_valence_band_top_percent": {"Ta 5d": 79, "O 2p": 14, "P 3p": 1, "Ba 5d": 1, "the rest": 5}, "shares_within_0.3_eV_of_the_conduction_band_bottom_percent": {"Ta 5d": 75, "O 2p": 15, "P 3p": 3, "Ba 5d": 1, "the rest": 5}, "shares_of_the_highest_filled_state_percent": {"Ta 5d": 78, "O 2p": 15, "P 3p": 2, "Ba 5d": 1, "the rest": 4}, "shares_of_the_lowest_empty_state_percent": {"Ta 5d": 73, "O 2p": 13, "P 3p": 6, "the rest": 8}}, "structure": {"cell": {"a": 8.424, "b": 5.249, "c": 7.971, "beta": 95.15}, "sites": [["Ba", "2a", 0, 0, 0], ["Ta", "2c", 0, 0, 0.5], ["P", "4i", 0.3655, 0, 0.7171], ["O", "4i", 0.2272, 0, 0.5753], ["O", "4i", 0.311, 0, 0.8924], ["O", "8j", 0.035, 0.2579, 0.3076]], "relaxed_in": "r²SCAN", "starting_structure": "a calculated one from the Alexandria database"}, "ground_state": {"method": "r²SCAN", "program": "our DFT code", "energy_above_hull_meV_per_atom": 72, "magnetic_order": "antiferromagnetic"}, "notes_on_the_results": {"notes": ["What a shell has below the lowest energy that is counted, as in the 2s bands of N, O and F, is left out, so its count can be short. That limit may run through a band here, so the marks and centres of P 3p may depend on it.", "The highest energy at which Ba 5p holds most of the states is −13.85 eV, and the next band begins 1.30 eV above that.", "The remaining notes are on the crystal's structure and ground state.", "Without a U, the gap in r²SCAN of a compound with moments on an open d shell can be several times too narrow."]}, "run_times": {"this_property": ["Our DFT code, r²SCAN single point with density of states, 2 runs (24 atoms, 96 k-points, 588-point k-mesh for the density of states, spin-polarised): 76 s to 1.8 min each on 16 vCPUs (AMD EPYC).", "Of these, the runs added for the analysis of the shells (methods run: r²SCAN) used 28 vCPU-minutes.", "Of these, the runs added for the analysis of the band edges (methods run: r²SCAN) used 20 vCPU-minutes.", "A calculation may also rest on runs that weren't added for it."]}}